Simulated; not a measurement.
{"formula": "Mg6ZnCoO8", "space_group": "P4/mmm", "property": "Bader charges", "method": {"name": "r²SCAN+U (U = 2.3 eV on Co), with Bader's analysis of the density", "program": "our DFT code", "known_error": "In our tests on over 100 crystals, our DFT code's and VASP's mean charges of an element differed by 0.01 e in the median, and by about 0.3 e at most, in perchlorates, where our DFT code's match a calculation with all the electrons."}, "notes": ["Sites are numbered by element in the order of the structure's list, and are given only where an element's atoms differ by 0.05 e or more.", "A Bader charge is not an oxidation state: in a salt it's usually smaller, and in an alloy it also counts how the atoms share the space.", "Our own script averages the atoms' charges, and gives any maximum of the density on a bond between two like atoms of a non-metal or metalloid to those atoms.", "The remaining notes are on the crystal's structure and ground state.", "In our tests on oxides, the gap in r²SCAN with a U missed measured ones by 0.5 eV on average, and was about as often too wide as too narrow.", "r²SCAN+U can choose the wrong magnetic order, or give one to a crystal that really has none."], "structure": {"cell": {"a": 4.221, "c": 8.444}, "sites": [["Mg", "1a", 0, 0, 0], ["Mg", "1b", 0, 0, 0.5], ["Mg", "4i", 0, 0.5, 0.2501], ["Zn", "1c", 0.5, 0.5, 0], ["Co", "1d", 0.5, 0.5, 0.5], ["O", "2e", 0, 0.5, 0.5], ["O", "2f", 0, 0.5, 0], ["O", "2g", 0, 0, 0.2501], ["O", "2h", 0.5, 0.5, 0.25]], "relaxed_in": "r²SCAN+U (U = 2.3 eV on Co)", "starting_structure": "a calculated one from the Materials Project"}, "values": {"mean_charges_e": {"Mg": 1.75, "Zn": 1.3, "Co": 1.32, "O": -1.64}, "charges_of_unlike_sites_e": {"O1": -1.61, "O2": -1.6, "O3": -1.74, "O4": -1.6}, "mean_basin_volumes_Å3": {"Mg": 4.5, "Zn": 8.4, "Co": 8.8, "O": 13.3}}, "ground_state": {"method": "r²SCAN+U", "program": "our DFT code", "energy_above_hull_meV_per_atom": 12, "magnetic_order": "antiferromagnetic"}, "run_times": {"this_property": ["Our DFT code, r²SCAN+U single point with Bader charges (32 atoms, 140 k-points, spin-polarised): 52 s on 16 vCPUs (AMD EPYC)."]}}